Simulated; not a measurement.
{"material": "amorphous Si₇₈La₂₂ oxynitride with 16% N", "family": "silicate glasses and oxynitrides", "design": {"base": "Si", "second": "La", "second_percent": 22, "third": null, "third_percent": 0, "fourth": null, "fourth_percent": 0, "nitrogen": 16}, "nominal_atomic_percent": {"La": 8.0, "N": 10.18, "O": 53.45, "Si": 28.36}, "method": "One cell of this glass, which learned potentials quenched from the melt and DFT then relaxed. One cell's values scatter about the glass's. Springs kept the hot anions from pairing. So fast a quench leaves more disorder than a real glass has, and the composition may really crystallise or unmix. VASP then calculated the cells in r²SCAN+rVV10 at one k-point, without spin. A cell counts as relaxed if no force is over 0.15 eV/Å. A learned potential proposes how the ions follow a strain or a field, and directions in which it slides are pinned. That can leave one cell's modulus a fifth too high. The moduli are Voigt's averages, an upper bound. Neighbours are counted within 1.32 times the cation's usual distance to its three nearest anions, and their means are over the cations. The mean bond length averages each kind of bond's median. The formation energy is from the elements' crystals and molecules, whose runs had their own cutoff and k-meshes, with no correction. The electrons' responses are plain r²SCAN's. The spectrum is of independent electrons on a finer mesh, with the empty bands raised by HSE06's shift. Tauc's line is fitted where α is 30,000 to 200,000 per cm, and no gap is given where it ends well below the cells' lowest transitions. The index is at 633 nm, from ε∞ in a finite field, with that spectrum's dispersion.", "check_against_measurements": {"summary": "Against measurements on dense films and bulk glasses of oxides and oxynitrides, this method's mean error, and its root-mean-square error in a change, were: density 1% low and 5% (45 cases); Young's modulus 18% low and 21% (29 cases); index 1% high and 3% (34 cases); dielectric constant κ 3% low and 37% (76 cases); Tauc gap 13% low and 23% (31 cases, and 1 with no value). Over amorphous materials of all sorts, they were 1% high and 2% for 50 bond lengths, and 1% high and 13% for 53 coordination numbers. No formation energy or thermal conductivity was compared.", "properties": {"density": {"bar": "met", "least_change_taken_as_resolved": "12%"}, "Young's modulus": {"bar": "missed, with an error in a change of 21% (23% among films), against a bar of 11% and 64% for predicting no change", "least_change_taken_as_resolved": "26%"}, "refractive index": {"bar": "missed, with an error in a change of 4.1% among films, against a bar of 3.5% and 19% for predicting no change", "least_change_taken_as_resolved": "7%"}, "dielectric constant κ": {"bar": "missed, with an error in a change of 37% (45% among films), against a bar of 15% and 90% for predicting no change", "least_change_taken_as_resolved": "45%"}, "Tauc gap": {"bar": "missed, with an error in a change of 23%, against a bar of 9% and 39% for predicting no change", "least_change_taken_as_resolved": "26%"}, "mean bond length": {"bar": "missed, with an error in a change of 2.7% among films, against a bar of 2% and 22% for predicting no change", "least_change_taken_as_resolved": "4%"}, "mean coordination number": {"bar": "missed, with an error in a change of 13% (15% among films), against a bar of 10% and 69% for predicting no change", "least_change_taken_as_resolved": "17%"}}}, "atoms_in_the_cell": {"La": 8, "N": 10, "O": 53, "Si": 28}, "density_g_per_cm3": 3.479, "youngs_modulus_gpa": 93.631, "mean_coordination": 4.639, "mean_bond_length_angstrom": 1.951, "formation_energy_ev_per_atom": -2.841, "bulk_modulus_gpa": 62.765, "shear_modulus_gpa": 37.411, "failures": [], "structure_from_the_learned_potential": {"cubic_cell_side_angstrom": 11.132, "positions_angstrom": {"La": [[7.772, 0.488, 3.938], [10.32, 6.255, 0.911], [7.291, 3.908, 1.324], [5.895, 7.299, 3.001], [3.392, 0.362, 10.058], [6.904, 9.445, 7.977], [0.531, 6.805, 4.853], [1.445, 9.374, 1.297]], "N": [[0.864, 10.494, 10.134], [5.352, 2.926, 7.081], [9.394, 9.957, 3.409], [10.436, 0.348, 1.196], [3.809, 7.582, 1.758], [3.929, 6.795, 10.16], [2.592, 6.672, 6.417], [8.938, 7.261, 4.635], [1.534, 6.743, 0.336], [3.689, 2.479, 2.257]], "O": [[0.115, 3.027, 8.191], [9.66, 3.858, 6.265], [2.689, 5.054, 2.276], [6.793, 7.536, 9.001], [7.861, 10.632, 1.39], [0.641, 5.077, 6.712], [7.649, 2.374, 5.773], [10.632, 4.65, 10.391], [7.962, 5.952, 2.342], [4.606, 8.297, 7.156], [3.554, 1.699, 5.686], [7.366, 1.162, 8.103], [3.524, 9.343, 10.886], [4.211, 4.209, 0.212], [0.872, 2.538, 1.916], [7.357, 4.567, 7.203], [5.348, 4.756, 2.48], [2.385, 9.931, 7.988], [4.83, 10.592, 8.153], [3.144, 1.794, 8.373], [8.941, 2.918, 9.393], [7.93, 4.68, 4.52], [0.083, 2.003, 10.464], [9.0, 9.677, 6.004], [7.264, 1.563, 10.812], [4.74, 0.355, 3.606], [6.315, 5.673, 10.9], [0.406, 8.951, 5.342], [2.442, 0.402, 1.308], [10.969, 0.328, 5.809], [1.341, 7.346, 2.784], [1.671, 0.973, 3.772], [9.306, 2.902, 1.584], [7.037, 9.313, 4.319], [10.257, 1.626, 3.644], [6.694, 10.311, 10.098], [6.449, 2.034, 2.609], [1.354, 7.921, 9.146], [5.986, 8.097, 0.372], [3.706, 10.228, 5.714], [9.359, 0.323, 9.712], [5.158, 4.623, 8.938], [10.883, 9.648, 7.806], [4.553, 7.384, 4.663], [2.943, 3.984, 6.914], [5.948, 0.544, 5.893], [2.064, 5.435, 8.927], [10.226, 8.86, 1.05], [5.198, 5.777, 6.578], [8.518, 7.083, 10.97], [5.329, 0.427, 0.979], [10.314, 5.396, 3.32], [0.727, 2.691, 5.556]], "Si": [[10.784, 0.435, 10.594], [6.529, 1.779, 6.828], [6.803, 0.057, 0.264], [4.402, 0.433, 5.193], [10.482, 1.924, 1.996], [4.802, 5.348, 10.315], [3.984, 4.167, 1.874], [5.741, 4.562, 7.449], [9.477, 10.097, 1.752], [2.178, 6.726, 9.924], [3.652, 2.559, 7.091], [5.01, 1.364, 2.33], [8.619, 8.881, 4.503], [4.186, 7.003, 6.157], [10.555, 3.27, 9.656], [2.414, 6.611, 1.799], [10.652, 9.906, 6.214], [2.164, 5.358, 7.303], [3.813, 9.722, 7.265], [7.02, 7.171, 10.539], [8.135, 3.954, 5.927], [1.024, 9.465, 8.798], [0.026, 3.584, 6.703], [0.378, 1.361, 4.7], [2.159, 1.621, 2.31], [4.323, 8.018, 0.208], [8.829, 5.865, 3.734], [8.235, 1.484, 9.483]]}}, "structure_relaxed_by_dft": {"cubic_cell_side_angstrom": 11.127, "positions_angstrom": {"La": [[7.76, 0.492, 3.933], [10.333, 6.259, 0.924], [7.28, 3.909, 1.316], [5.915, 7.309, 2.996], [3.371, 0.373, 10.034], [6.886, 9.437, 7.976], [0.548, 6.8, 4.847], [1.484, 9.383, 1.306]], "N": [[0.872, 10.493, 10.14], [5.344, 2.914, 7.072], [9.385, 9.964, 3.412], [10.43, 0.36, 1.201], [3.814, 7.569, 1.748], [3.933, 6.793, 10.143], [2.592, 6.676, 6.405], [8.927, 7.259, 4.618], [1.547, 6.717, 0.339], [3.691, 2.486, 2.275]], "O": [[0.124, 3.036, 8.183], [9.661, 3.867, 6.25], [2.692, 5.056, 2.313], [6.818, 7.524, 8.991], [7.86, 10.626, 1.386], [0.64, 5.087, 6.704], [7.653, 2.363, 5.777], [10.601, 4.658, 10.386], [7.979, 5.933, 2.329], [4.599, 8.294, 7.171], [3.552, 1.691, 5.664], [7.362, 1.136, 8.091], [3.532, 9.342, 10.873], [4.209, 4.213, 0.231], [0.871, 2.558, 1.919], [7.354, 4.553, 7.213], [5.358, 4.759, 2.493], [2.371, 9.92, 7.986], [4.811, 10.614, 8.137], [3.112, 1.806, 8.352], [8.936, 2.907, 9.359], [7.918, 4.679, 4.523], [0.077, 2.013, 10.462], [8.985, 9.675, 6.002], [7.26, 1.562, 10.8], [4.722, 0.329, 3.589], [6.318, 5.67, 10.888], [0.391, 8.943, 5.35], [2.443, 0.422, 1.302], [10.961, 0.331, 5.817], [1.34, 7.349, 2.777], [1.663, 0.968, 3.767], [9.299, 2.926, 1.581], [7.032, 9.311, 4.305], [10.245, 1.63, 3.644], [6.688, 10.298, 10.091], [6.446, 2.03, 2.605], [1.343, 7.914, 9.156], [5.99, 8.089, 0.37], [3.693, 10.208, 5.702], [9.359, 0.313, 9.71], [5.143, 4.586, 8.948], [10.86, 9.642, 7.817], [4.594, 7.387, 4.676], [2.941, 3.988, 6.88], [5.944, 0.531, 5.879], [2.069, 5.425, 8.914], [10.255, 8.86, 1.068], [5.191, 5.772, 6.606], [8.524, 7.09, 10.992], [5.32, 0.425, 0.974], [10.324, 5.384, 3.338], [0.73, 2.694, 5.552]], "Si": [[10.78, 0.441, 10.597], [6.521, 1.765, 6.82], [6.795, 0.055, 0.263], [4.397, 0.416, 5.182], [10.474, 1.937, 1.995], [4.798, 5.341, 10.313], [3.987, 4.169, 1.897], [5.737, 4.545, 7.46], [9.485, 10.098, 1.756], [2.18, 6.714, 9.917], [3.641, 2.558, 7.067], [5.0, 1.36, 2.33], [8.618, 8.877, 4.494], [4.195, 7.001, 6.163], [10.544, 3.275, 9.645], [2.422, 6.603, 1.8], [10.632, 9.907, 6.224], [2.168, 5.359, 7.29], [3.799, 9.719, 7.261], [7.031, 7.167, 10.536], [8.13, 3.948, 5.93], [1.014, 9.461, 8.807], [0.028, 3.591, 6.695], [0.371, 1.363, 4.7], [2.157, 1.639, 2.313], [4.326, 8.011, 0.202], [8.83, 5.85, 3.735], [8.235, 1.471, 9.468]]}}, "run_times": ["melt and quench on the learned potential PET-MAD-S 1.6 (with VASP's single points, to correct its pressure), 6 runs (99 atoms): 4,576 to 8,301 s each on 4 vCPUs (AMD EPYC, Intel Xeon).", "r²SCAN+rVV10 relaxation in VASP, 6 runs (99 atoms): 352 to 3,133 s each on 16 vCPUs (AMD EPYC, Intel Xeon).", "r²SCAN response to a field in VASP, 4 runs (99 atoms): 1,913 to 2,752 s each on 16 vCPUs (AMD EPYC).", "r²SCAN+rVV10 force constants in VASP, 4 runs (99 atoms): 773 to 916 s each on 16 vCPUs (AMD EPYC, Intel Xeon).", "r²SCAN+rVV10 elastic constants in VASP, 6 runs (99 atoms): 905 to 3,067 s each on 16 vCPUs (AMD EPYC, Intel Xeon).", "HSE06 levels in VASP, 4 runs (99 atoms): 237 to 408 s each on 16 vCPUs (AMD EPYC).", "r²SCAN optical spectrum in VASP, 4 runs (99 atoms): 468 to 1,262 s each on 16 vCPUs (AMD EPYC, Intel Xeon).", "r²SCAN response to a field in VASP (again, by damped steps, as the Born charges had missed their sum rule) (99 atoms): 3,582 s on 16 vCPUs (AMD EPYC)."]}